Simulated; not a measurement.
{"formula": "La7GdO12", "space_group": "I2_12_12_1", "property": "surface energy and band edges", "of": {"face": "(1 0 1)", "terminations": ["La3GdO6, with O at 1.63 Å beneath it as cut", "O, with La3O3 at 0.30 Å beneath it as cut"]}, "method": {"name": "r²SCAN on a slab, with HSE06 for the band edges that are marked so", "program": "dft", "known_error": "Magnets with a gap are untested, and on ten faces of other crystals ionisation energies were on average 0.8 eV too low in r²SCAN and 0.4 eV off in HSE06, and up to 1.7 and 1.1 too low."}, "notes": ["The slab was started in the crystal's magnetic order, and no other was tried at the face.", "The band edges are the crystal's own, and leave out the face's states in the gap, which either side may hold.", "The moments are sizes, for each element's outermost atoms, however deep those lie. Each is within a sphere whose radius is about 0.4 of its atom's shortest bond, so a change in that bond at the face changes the value by that alone.", "The cut breaks 11.1 La–O (2.40 to 2.52 Å) and 2.2 Gd–O (2.33 to 2.44 Å) bonds per nm², for the two new faces together.", "The slab's two sides differ, so its energy and stress are their means, and any pair of numbers is in the order of the terminations.", "The slab's atoms weren't shaken in DFT, so any distortion that orders the orbitals at the face may have been missed. In our tests with a U on six faces whose ions have a choice of orbitals, shaking lowered two surface energies, by 12 and 23%.", "The slab is bare and stoichiometric. A learned potential (PET-OMat, with Tb for Gd) chose its cut and starting positions, from which r²SCAN relaxed it, with its middle held. A reconstruction may have been missed.", "The remaining notes are on the crystal's structure and ground state.", "The gap in r²SCAN is typically 20 to 30% too narrow, by our tests.", "r²SCAN can choose the wrong magnetic order, or give one to a crystal that really has none."], "caution": "Some of these results are doubtful; see the notes after them.", "structure": {"cell": {"a": 11.294, "b": 11.302, "c": 11.319}, "sites": [["La", "4a", 0.2208, 0, 0.25], ["La", "4a", 0.724, 0, 0.25], ["La", "4b", 0.25, 0.7783, 0], ["La", "4c", 0, 0.25, 0.2186], ["La", "4c", 0, 0.25, 0.7234], ["La", "8d", 0.0011, 0.0038, 0.9975], ["Gd", "4b", 0.25, 0.2811, 0], ["O", "8d", 0.1006, 0.1375, 0.3713], ["O", "8d", 0.108, 0.3556, 0.8741], ["O", "8d", 0.1284, 0.1019, 0.6405], ["O", "8d", 0.129, 0.3973, 0.1356], ["O", "8d", 0.1391, 0.3725, 0.6027], ["O", "8d", 0.1442, 0.1335, 0.0978]], "relaxed_in": "r²SCAN", "starting_structure": "a guess, made by putting other elements into another crystal's structure, and relaxing or resizing it with learned potentials", "slab": {"atoms": 120, "thickness_A": 24.0, "surface_cell": {"a": 9.79, "b": 9.79, "gamma": 70.5}}}, "values": {"mean_surface_energy_J_per_m2": 0.94, "ionisation_energy_eV": [4.58, 4.42], "electron_affinity_eV": [0.65, 0.49], "ionisation_energy_hse06_eV": [5.23, 5.08], "electron_affinity_hse06_eV": [0.23, 0.08], "filled_surface_states_above_valence_top_eV": 0.27, "empty_surface_states_below_conduction_bottom_eV": 0.43, "mean_tensile_surface_stress_averaged_over_directions_N_per_m": 0.2, "outer_atoms_move_out_from_slab_middle_A": [{"La": -0.09, "O": {"least": -0.33, "greatest": -0.06}, "Gd": -0.3}, {"O": -0.19}], "moment_within_spheres_of_topmost_atoms_μB": [{"Gd": 6.79}, {"Gd": 6.84}], "their_moment_within_spheres_in_the_crystal_μB": [{"Gd": 6.86}, {"Gd": 6.86}]}, "ground_state": {"method": "r²SCAN", "program": "dft", "energy_above_hull_meV_per_atom": 8, "magnetic_order": "ferromagnetic", "kind_of_order_is_decided_in_this_method": false}, "notes_on_the_results": {"notes": ["The lowest of the face's empty states lies only 0.92 eV under the lower of the two vacuum levels. If it's on that side, it may reach well outside the face.", "Another cut of this face gives 0.95 J/m², as the mean of its two sides.", "The remaining notes are on the crystal's structure and ground state.", "The magnetic order is undecided, since the lowest states are too close to rank with confidence."]}, "run_times": {"this_property": ["The learned potential PET-OMat, first guess at the structure, which DFT may not use (40 atoms): 11 s on 4 vCPUs (AMD EPYC).", "The learned potential PET-OMat, screening and relaxations of candidate slabs, 4 runs: from 1.7 min (at most 96 atoms, 1 face) to 5.7 min (at most 200 atoms, 7 faces) on 16 vCPUs, summing to 12 min.", "r²SCAN single point, 23 runs (spin-polarised): from 37 s (40 atoms, 32 k-points) to 12 min (240 atoms, 4 k-points, cell with vacuum) on 16 vCPUs (AMD EPYC), summing to 92 min.", "r²SCAN relaxation in a fixed cell, 2 runs (4 k-points, spin-polarised, cell with vacuum): 6.9 min (160 atoms, 5 steps) and 11 min (240 atoms, 6 steps) on 32 vCPUs (AMD EPYC).", "r²SCAN relaxation in a fixed cell, 8 runs (4 k-points, spin-polarised, cell with vacuum): from 1.8 min (80 atoms, 4 steps) to 5.8 min (120 atoms, 8 steps) on 16 vCPUs (AMD EPYC), summing to 27 min.", "r²SCAN single point with band energies (240 atoms, 4 k-points, bands at 14 k-points, spin-polarised, cell with vacuum): 26 min on 32 vCPUs (AMD EPYC).", "r²SCAN single point with band energies (40 atoms, 2×2×2 k-mesh, bands at 1 k-point, spin-polarised): 51 s on 4 vCPUs (Intel Xeon).", "r²SCAN single point with band energies, 5 runs (spin-polarised): from 23 s (40 atoms, 16 k-points, bands at 1 k-point) to 11 min (120 atoms, 9 k-points, bands at 14 k-points, cell with vacuum) on 16 vCPUs (AMD EPYC), summing to 40 min.", "HSE06 single point with band energies (40 atoms, 2×2×2 k-mesh, bands at 1 k-point, spin-polarised): 46 s on 32 vCPUs (AMD EPYC).", "HSE06 single point, 5 runs (spin-polarised, cell with vacuum): from 6.3 min (80 atoms, 4 k-points) to 9.0 min (160 atoms, 1 k-point) on 16 vCPUs (AMD EPYC), summing to 37 min.", "Together these used 79 vCPU-hours.", "These runs were for 5 cuts of its faces together."]}}